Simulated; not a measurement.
{"formula": "SnVS2", "space_group": "R-3m", "property": "magnetic moments under pressure", "method": {"name": "r²SCAN, from cells of slightly less and more volume with the shape and atoms relaxed, at 0 K", "program": "dft", "known_error": "In our tests of r²SCAN on three strongly magnetic metals, the net moment's fall with pressure was within 12% of the measured one in two of them, but three times too small in YFe₂, and in 29 crystals whose d ln m/d ln V was 1 or more, another meta-GGA found no magnetic order in half, and typically differed by a factor of two in the rest."}, "notes": ["The values leave out spin–orbit coupling.", "The remaining notes are on the crystal's structure and ground state.", "Without a U, r²SCAN can turn an insulating sulfide or selenide with moments into a metal, as r²SCAN did GaV₄S₈ in our tests, though most such metals had no gap in HSE06 either.", "r²SCAN can give a metal moments that are too large, or that the real one lacks, and can choose the wrong order."], "caution": "The crystal's structure or ground state is in some doubt; see the notes after the results.", "values": {"log_moment_slope_with_log_volume": 0.75, "hydrostatic_bulk_modulus_GPa": 60.7}, "structure": {"cell": {"a": 3.387, "c": 24.926}, "sites": [["Sn", "3a", 0, 0, 0], ["V", "3b", 0, 0, 0.5], ["S", "6c", 0, 0, 0.111]], "relaxed_in": "r²SCAN", "starting_structure": "a calculated one from the Alexandria database"}, "ground_state": {"method": "r²SCAN", "program": "dft", "energy_above_hull_meV_per_atom": 104, "magnetic_order": "antiferromagnetic"}, "notes_on_the_results": {"notes": ["With 2% less and more volume (steps of 0.02 in ln V), and the shape and atoms relaxed, in the same magnetic order, the pressure changes by +1.26 and −1.17 GPa, which is a bulk modulus of 60.7 GPa. Each 1% of volume changes a by 0.41% and c by 0.18%.", "The integral of the spin density's size, which is 0.47 μB per atom, changes by −1.56% when squeezed and by +1.45% when stretched, so d ln m/d ln V is 0.75.", "The remaining notes are on the crystal's structure and ground state.", "Another structure of this formula, one built by analogy with a form of SnTaS₂, in space group P6_3/mmc, lies 12 meV per atom below the crystal.", "In its magnetic order, a distortion strains the crystal by up to 1.5% and shifts atoms by up to 0.01 Å, which is averaged out in the structure that is given."]}, "run_times": {"this_property": ["r²SCAN relaxation in a fixed cell, 9 runs (8 atoms, 630 k-points, spin-polarised): from 19 s (2 steps) to 59 s (3 steps) on 16 vCPUs, summing to 5.7 min."]}}